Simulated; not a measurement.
{"formula": "YSc3O", "space_group": "P2_1/c", "property": "surface energy and work function", "of": {"face": "(1 0 0)", "termination": "Y, with Sc at 1.24 Å beneath it as cut"}, "method": {"name": "r²SCAN on a slab", "program": "dft", "known_error": "In our r²SCAN tests on four faces of Fe and Ni, work functions were 0.25 to 1.0 eV too low, and Fe's mean surface energy matched measurement; other magnets' are untested."}, "notes": ["The slab was started in the crystal's magnetic order, and no other was tried at the face.", "The surface stress is rough: in our test on one face of a metal, it went from 0.8 to 1.9 N/m with the mesh and the thickness.", "The cut breaks 24.7 Y–Sc (3.37 to 3.57 Å) and 12.3 Y–Y (3.31 to 3.41 Å) bonds per nm², for the two new faces together.", "The slab is bare and stoichiometric. A learned potential (PET-OMat) chose its cut and starting positions, from which r²SCAN relaxed it. A reconstruction may have been missed, and no other thickness was tried."], "caution": "The crystal's structure or ground state is in some doubt; see the notes after the results.", "values": {"surface_energy_J_per_m2": 1.22, "work_function_eV": 2.85, "tensile_surface_stress_averaged_over_directions_N_per_m": 1.7, "outer_atoms_move_out_from_slab_middle_A": {"Y": -0.06}}, "structure": {"cell": {"a": 8.691, "b": 5.747, "c": 8.462, "beta": 101.63}, "sites": [["Y", "4e", 0.0639, 0.1052, 0.1906], ["Sc", "4e", 0.2096, 0.5913, 0.0672], ["Sc", "4e", 0.3348, 0.0726, 0.9446], ["Sc", "4e", 0.4458, 0.5846, 0.8158], ["O", "4e", 0.4395, 0.7435, 0.0596]], "relaxed_in": "r²SCAN", "starting_structure": "a calculated one from the Alexandria database", "slab": {"atoms": 40, "thickness_A": 17.0, "surface_cell": {"a": 5.75, "b": 8.46, "gamma": 90.0}}}, "ground_state": {"method": "r²SCAN", "program": "dft", "energy_above_hull_meV_per_atom": 79, "magnetic_order": "antiferromagnetic"}, "notes_on_the_results": {"notes": ["The remaining notes are on the crystal's structure and ground state.", "DFT often gives a metal weak moments that the real one lacks, so this one's may not be real."]}, "run_times": {"this_property": ["The learned potential PET-OMat, first guess at the structure, which DFT may not use (40 atoms): 10 s on 4 vCPUs (AMD EPYC).", "The learned potential PET-OMat, screening and relaxations of candidate slabs, 5 runs: from 42 s (at most 96 atoms, 1 face) to 2.4 min (at most 140 atoms, 6 faces) on 16 vCPUs, summing to 7.6 min.", "r²SCAN relaxation in a fixed cell, 5 runs (spin-polarised, cell with vacuum): from 4.3 min (40 atoms, 35 k-points, 5 steps) to 15 min (80 atoms, 21 k-points, 7 steps) on 16 vCPUs (AMD EPYC), summing to 52 min.", "r²SCAN single point, 6 runs (spin-polarised): from 4.2 min (40 atoms, 280 k-points) to 21 min (80 atoms, 40 k-points, cell with vacuum) on 16 vCPUs, summing to 54 min.", "r²SCAN single point (40 atoms, 300 k-points, spin-polarised): 11 s on one H100 GPU.", "r²SCAN single point (80 atoms, 40 k-points, spin-polarised, cell with vacuum): 10 min on 32 vCPUs (AMD EPYC).", "Together these used 36 vCPU-hours and 11 s of an H100.", "These runs were for 5 cuts of its faces together."]}}